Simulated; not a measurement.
{"formula": "C8H7FO2", "space_group": "P2_1/c", "property": "electric field gradients and quadrupole couplings", "method": {"name": "r²SCAN+rVV10", "program": "dft", "known_error": "In our tests on 74 crystals, 83 quadrupole couplings of various elements lay typically 10% from the measured ones, and within 25% four times in five, though small ones can be far off."}, "notes": ["The gradients are for atoms at rest. Vzz is the tensor's principal value of largest size. A coupling is the size of eQVzz/h, for the isotope's tabulated quadrupole moment Q (Stone, IAEA, INDC(NDS)-0833, 2021). A site's number counts its element's sites in the structure's order.", "Our tests had no ²H. Where water or a CH₃, NH₃ or NH₄ group turns, a measured coupling is an average, and can be far smaller.", "The remaining notes are on the crystal's structure and ground state.", "In a crystal of molecules, the gap in r²SCAN+rVV10 was typically 35 to 45% narrower than by G₀W₀ in our tests."], "caution": "Some of these results are doubtful; see the notes after them.", "values": {"sites": {"C1": {"Vzz_1e21_V_per_m2": 0.97, "asymmetry": 0.63}, "C2": {"Vzz_1e21_V_per_m2": -3.44, "asymmetry": 0.47}, "C3": {"Vzz_1e21_V_per_m2": 5.03, "asymmetry": 0.33}, "C4": {"Vzz_1e21_V_per_m2": 3.63, "asymmetry": 0.15}, "C5": {"Vzz_1e21_V_per_m2": 0.84, "asymmetry": 0.92}, "C6": {"Vzz_1e21_V_per_m2": 1.31, "asymmetry": 0.07}, "C7": {"Vzz_1e21_V_per_m2": 1.72, "asymmetry": 0.43}, "C8": {"Vzz_1e21_V_per_m2": -4.82, "asymmetry": 0.6}, "H1": {"Vzz_1e21_V_per_m2": 2.78, "asymmetry": 0.03, "isotope": "2H", "quadrupole_coupling_size_MHz": 0.192, "highest_NQR_line_MHz": 0.146}, "H2": {"Vzz_1e21_V_per_m2": 2.47, "asymmetry": 0.2, "isotope": "2H", "quadrupole_coupling_size_MHz": 0.171, "highest_NQR_line_MHz": 0.137}, "H3": {"Vzz_1e21_V_per_m2": 2.8, "asymmetry": 0.06, "isotope": "2H", "quadrupole_coupling_size_MHz": 0.194, "highest_NQR_line_MHz": 0.148}, "H4": {"Vzz_1e21_V_per_m2": 2.9, "asymmetry": 0.08, "isotope": "2H", "quadrupole_coupling_size_MHz": 0.201, "highest_NQR_line_MHz": 0.154}, "H5": {"Vzz_1e21_V_per_m2": 2.8, "asymmetry": 0.03, "isotope": "2H", "quadrupole_coupling_size_MHz": 0.194, "highest_NQR_line_MHz": 0.147}, "H6": {"Vzz_1e21_V_per_m2": 2.69, "asymmetry": 0.04, "isotope": "2H", "quadrupole_coupling_size_MHz": 0.186, "highest_NQR_line_MHz": 0.141}, "H7": {"Vzz_1e21_V_per_m2": 2.85, "asymmetry": 0.08, "isotope": "2H", "quadrupole_coupling_size_MHz": 0.197, "highest_NQR_line_MHz": 0.152}, "O1": {"Vzz_1e21_V_per_m2": 13.2, "asymmetry": 0.44, "Vzz_axis": "at 55° to the line to its nearest atom, an H", "isotope": "17O", "quadrupole_coupling_size_MHz": 8.19, "highest_NQR_line_MHz": 2.37}, "O2": {"Vzz_1e21_V_per_m2": -15.6, "asymmetry": 0.03, "Vzz_axis": "at 88° to its shortest bond (to C)", "isotope": "17O", "quadrupole_coupling_size_MHz": 9.63, "highest_NQR_line_MHz": 2.89}, "F": {"Vzz_1e21_V_per_m2": 26.9, "asymmetry": 0.22}}}, "structure": {"cell": {"a": 3.673, "b": 14.034, "c": 13.419, "beta": 105.53}, "sites": [["C", "4e", 0.0341, 0.2338, 0.0823], ["C", "4e", 0.0748, 0.2023, 0.5037], ["C", "4e", 0.1274, 0.6398, 0.4466], ["C", "4e", 0.1468, 0.2357, 0.6857], ["C", "4e", 0.1817, 0.5716, 0.3662], ["C", "4e", 0.2228, 0.1113, 0.5296], ["C", "4e", 0.2919, 0.1457, 0.7122], ["C", "4e", 0.3253, 0.0861, 0.6324], ["H", "4e", 0.0886, 0.0378, 0.1714], ["H", "4e", 0.1226, 0.7058, 0.5962], ["H", "4e", 0.1199, 0.2168, 0.2468], ["H", "4e", 0.2552, 0.063, 0.4698], ["H", "4e", 0.2802, 0.6066, 0.3057], ["H", "4e", 0.3778, 0.516, 0.4037], ["H", "4e", 0.3779, 0.1216, 0.7916], ["O", "4e", 0.0272, 0.727, 0.0958], ["O", "4e", 0.2194, 0.6149, 0.5392], ["F", "4e", 0.4675, -0.0021, 0.6573]], "relaxed_in": "r²SCAN+rVV10", "starting_structure": "a measured one from the Crystallography Open Database"}, "ground_state": {"method": "r²SCAN+rVV10", "program": "dft", "energy_above_hull_meV_per_atom": 219, "magnetic_order": "none"}, "notes_on_the_results": {"notes": ["By Löwdin's projections, O1's p orbital along the axis of Vzz holds 1.36 electrons, and the two across it 1.74 each on average; O2's p orbital along the axis of Vzz holds 1.82 electrons, and the two across it 1.47 each on average. These counts move charge from anions to cations, so they compare only between sites with like neighbours, and to about 0.03 electron. In our tests such counts followed large changes of a gradient, but not always those of about 10%.", "Where the asymmetry is near 1, Vzz's sign and axis say little.", "The remaining notes are on the crystal's structure and ground state.", "Its volume ends 5% smaller than in the measured structure from which it began. The calculation leaves out thermal and zero-point expansion."]}, "run_times": {"this_property": ["r²SCAN+rVV10 single point with electric field gradients (72 atoms, 56 k-points): 19 s on 16 vCPUs (Intel Xeon).", "r²SCAN+rVV10 single point (72 atoms, 56 k-points): 33 s on 16 vCPUs (Intel Xeon).", "Together these used 14 vCPU-minutes."]}}